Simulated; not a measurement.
{"formula": "V3Ir2Pt3", "space_group": "Immm", "property": "orbital make-up of the electronic states", "method": {"name": "r²SCAN, with Löwdin's projections of the states", "program": "our DFT code", "known_error": "In our tests on 61 crystals, our DFT code and VASP agreed within 0.05 eV on a centre and 1 point on a share nine times in ten, but another choice of orbitals often changes a share by 10 to 60% of itself, and typically moves a centre by 0.1 eV, or by 0.3 for an early metal's d and 0.7 for a metal's p."}, "notes": ["Our DFT code projects the states on free atoms' orbitals, made orthogonal by Löwdin's method, and our own script averages over energy, so counts and shares are approximate.", "A shell's centre is the mean energy of the middle 80% of its filled states, over all its element's atoms, and its marks are the means around their 10% and 90% points. Its count includes its share of the bonds, so a formally empty shell has one too.", "Energies are from the Fermi level, and states are counted down to −12 eV, or −17 for V 3d. A shell may have gaps between its marks, so its centre is a mean and needn't be a level. Weight in a distant band can pull a mark far out, and the centre too.", "Densities of states are of both spins, and are converged to about 5%, except beside narrow peaks and in dips. Those at the Fermi level are averaged over about 0.1 eV, so beside a steep edge they take in its tail.", "The rest of the states lies in shells that aren't named, such as most elements' outer s, or in no orbital, as between the atoms. Most metals' empty p shells aren't projected on, so their neighbours' counts and shares take in part of that weight.", "These states are calculated without spin–orbit coupling, which would split Ir 5d and Pt 5d.", "The remaining notes are on the crystal's structure and ground state.", "r²SCAN can give a metal moments that are too large, or that the real one lacks, and can choose the wrong order.", "r²SCAN's large moments on V made several metals' volumes over 5% too large in our tests."], "values": {"filled_shells": {"V 3d": {"electrons_per_atom": 3.8, "centre_eV": -2.22, "lower_mark_eV": -5.6, "upper_mark_eV": -0.4}, "Ir 5d": {"electrons_per_atom": 7.9, "centre_eV": -3.72, "lower_mark_eV": -6.4, "upper_mark_eV": -1.2}, "Pt 5d": {"electrons_per_atom": 8.9, "centre_eV": -4.25, "lower_mark_eV": -6.3, "upper_mark_eV": -1.8}}, "states_at_the_fermi_level_per_eV_per_atom": 0.63, "mean_states_per_eV_per_atom_in_ranges_from_the_fermi_level": {"−1.5 to 0 eV": 0.82, "−0.3 to 0 eV": 0.67, "0 to 0.3 eV": 0.66, "0 to 1.5 eV": 1.12}, "shares_at_the_fermi_level_percent": {"V 3d": 62, "Pt 5d": 15, "Ir 5d": 13, "the rest": 10}, "states_at_the_fermi_level_per_eV_per_atom_of_its_element": {"V 3d": 1.04, "Ir 5d": 0.33, "Pt 5d": 0.26}}, "structure": {"cell": {"a": 3.832, "b": 3.879, "c": 15.385}, "sites": [["V", "2a", 0, 0, 0], ["V", "4j", 0.5, 0, 0.3635], ["Ir", "4i", 0, 0, 0.2524], ["Pt", "2c", 0.5, 0.5, 0], ["Pt", "4j", 0.5, 0, 0.1211]], "relaxed_in": "r²SCAN", "starting_structure": "a calculated one from the Alexandria database"}, "ground_state": {"method": "r²SCAN", "program": "our DFT code", "energy_above_hull_meV_per_atom": 60, "magnetic_order": "ferrimagnetic"}, "notes_on_the_results": {"notes": ["Within 1.5 eV of the Fermi level the density of states, per eV and atom and averaged over about 0.1 eV, is highest (1.51) at +1.45 eV. Within 1.5 eV of the Fermi level it is lowest (0.63) at the Fermi level."]}, "run_times": {"this_property": ["Our DFT code, r²SCAN single point with density of states (16 atoms, 7×7×7 k-mesh, 2,028-point k-mesh for the density of states, spin-polarised): 13 min on 16 vCPUs (AMD EPYC)."]}}